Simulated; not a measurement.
{"series": "Knocking atoms off a rearranged form of amorphous Al₂O₃ with F, then modified (O replaced by 2 F: 1 in the cell, or 0.9 per nm²), along the normal", "what_changes": "the kicked atoms", "about": "These values are gathered from the members' own records, and the series may have further members that aren't given here. A pair of members is compared in the methods that have both. The methods disagree on it if two put it in opposite orders, each by more than any stated margin, and it's otherwise too close to tell if one is within that margin. Signs are counted likewise. A percentage is null where the mean size is within the margin. Agreement between methods doesn't show that they're right.", "quantities": [{"quantity": "the least kick that takes it off, in eV", "methods_and_checks": ["Molecular dynamics in r²SCAN in VASP, on few k-points, with each threshold found to within 3%. Where surfaces are compared, each has one site, chosen for its few bonds to the host, and beside a foreign atom if any is. It needn't be the easiest site. A group's atoms all get the same velocity, and the threshold for a recoil of just one of them could be quite different. A sample was searched again in other functionals. Three thresholds in r²SCAN were checked against electron-beam damage. A threshold's largest part is the energy to free an atom, which was checked by 24 elements' cohesive energies, without zero-point or spin–orbit terms. In r²SCAN those are a mean of 0.36 eV (6%) off, and the differences between elements 0.51 eV (25%), of which 94% have the right sign. The three thresholds meet the marks that were set beforehand, and those differences miss theirs, of 20%. Neither check has a surface of this sort, so it's unchecked."], "members": [{"member": "AlF from atom 70, with 5 bonds to Al, F and O", "note": "It probably has to squeeze past another atom. After a weaker kick it comes back while moving fast sideways, and might then bounce off. Its own record lists doubts.", "r²SCAN": 27.1}, {"member": "AlF₂ from atom 86, with 2 bonds to O", "r²SCAN": 15.2}]}, {"quantity": "the frozen removal energy, in eV", "methods_and_checks": ["In VASP, on few k-points. The energy to take the kicked atoms far away with every atom frozen, theirs and the slab's, as single points on the r²SCAN structure. The slab and the free atoms are each neutral, and each the lowest that a few starting spins led to. The other methods start from r²SCAN's electronic states, and only rVV10 has long-range dispersion. Nothing relaxes, so it's more than a desorption energy. It can't be measured."], "members": [{"member": "AlF from atom 70, with 5 bonds to Al, F and O", "note": "Its own record lists doubts.", "r²SCAN": 14.2, "r²SCAN+rVV10": 14.44, "PBEsol": 13.44, "RPBE": 11.84, "HSE06": 14.02}, {"member": "AlF₂ from atom 86, with 2 bonds to O", "r²SCAN": 7.73, "r²SCAN+rVV10": 7.94, "PBEsol": 7.31, "RPBE": 6.4, "HSE06": 7.78}], "agreement": {"margin": 0.1, "all methods": {"on_each_member's_sign": {"agree": 2, "disagree": 0}, "on_each_pair's_order": {"agree": 1, "disagree": 0}}, "r²SCAN+rVV10 against r²SCAN": {"on_each_member's_sign": {"agree": 2, "disagree": 0}, "on_each_pair's_order": {"agree": 1, "disagree": 0}, "mean_difference": 0.225, "mean_absolute_difference_as_percent_of_the_mean_size": 2.1, "mean_absolute_difference_in_changes_between_members_as_percent_of_their_mean_size": 0.5}, "PBEsol against r²SCAN": {"on_each_member's_sign": {"agree": 2, "disagree": 0}, "on_each_pair's_order": {"agree": 1, "disagree": 0}, "mean_difference": -0.59, "mean_absolute_difference_as_percent_of_the_mean_size": 5.4, "mean_absolute_difference_in_changes_between_members_as_percent_of_their_mean_size": 5.3}, "RPBE against r²SCAN": {"on_each_member's_sign": {"agree": 2, "disagree": 0}, "on_each_pair's_order": {"agree": 1, "disagree": 0}, "mean_difference": -1.84, "mean_absolute_difference_as_percent_of_the_mean_size": 16.8, "mean_absolute_difference_in_changes_between_members_as_percent_of_their_mean_size": 15.9}, "HSE06 against r²SCAN": {"on_each_member's_sign": {"agree": 2, "disagree": 0}, "on_each_pair's_order": {"agree": 1, "disagree": 0}, "mean_difference": -0.065, "mean_absolute_difference_as_percent_of_the_mean_size": 1.0, "mean_absolute_difference_in_changes_between_members_as_percent_of_their_mean_size": 3.6}}}]}